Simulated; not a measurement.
{"formula": "HgV2(P2O7)2", "space_group": "P-1", "property": "magnetic ground state among collinear orders", "method": {"name": "r²SCAN+U (U = 1 eV on V)", "program": "dft", "known_error": "On oxides and halides with a U in our tests, it told rightly whether a magnet has a net moment or is an antiferromagnet in 158 of 184, missed measured ordered moments by 0.3 μB on average, and gave an order to 10 of 11 that really have none. Its competing phases and elements may have used one too. Put on one zero, their energies agreed within 0.13 meV per atom in nine of ten, but about one magnetic run in fifty ended in another state."}, "notes": ["The moments are spins alone, and a site's is that within a sphere whose radius is about 0.4 of its atom's shortest bond.", "A label such as V1 counts that element's sites, in the structure's order.", "The values with spin–orbit coupling rest on a further run, with no atom moved and the spins started along c. All the others leave it out.", "In our tests on oxides, the gap in r²SCAN with a U missed measured ones by 0.5 eV on average, and was about as often too wide as too narrow."], "caution": "Some of these results are doubtful; see the notes after them.", "structure": {"cell": {"a": 4.86, "b": 6.916, "c": 8.114, "alpha": 93.03, "beta": 93.28, "gamma": 106.1}, "sites": [["Hg", "1a", 0, 0, 0], ["V", "1b", 0, 0, 0.5], ["V", "1e", 0.5, 0.5, 0], ["P", "2i", 0.0286, 0.6406, 0.7577], ["P", "2i", 0.3804, 0.7576, 0.3071], ["O", "2i", 0.1234, 0.8188, 0.6589], ["O", "2i", 0.1332, 0.3034, 0.0901], ["O", "2i", 0.1737, 0.8873, 0.3108], ["O", "2i", 0.2071, 0.5317, 0.3479], ["O", "2i", 0.2673, 0.5569, 0.8169], ["O", "2i", 0.3747, 0.1918, 0.5623], ["O", "2i", 0.4702, 0.742, 0.1293]], "relaxed_in": "r²SCAN+U (U = 1 eV on V)", "starting_structure": "a measured one from the Crystallography Open Database"}, "values": {"magnetic_order": "ferromagnetic", "kind_of_order_is_decided_in_this_method": false, "net_moment_μB_per_formula_unit": 4.0, "magnetisation_T": 0.18, "site_moments_μB": {"V1": 1.53, "V2": 1.52}, "with_spin_orbit": {"sizes_of_spin_moments_μB": {"V": 1.53}, "net_spin_moment_μB_per_formula_unit": 4.0}, "without_it_on_the_same_k_points": {"sizes_of_spin_moments_μB": {"V": 1.53}, "net_spin_moment_μB_per_formula_unit": 4.0}, "list_of_orders": [{"order": "spins opposed in none of the V1–V1 pairs at 4.86 Å, none of the V1–V2 pairs at 5.20 Å, all at 5.68 Å and all of the V1–V1 pairs at 6.92 Å", "energy_meV_per_magnetic_atom": -0.4}, {"order": "spins opposed in none of the V1–V1 pairs at 4.86 Å, half of the V1–V2 pairs at 5.20 Å, half at 5.68 Å and all of the V1–V1 pairs at 6.92 Å", "energy_meV_per_magnetic_atom": -0.1}, {"order": "parallel spins", "energy_meV_per_magnetic_atom": 0}, {"order": "spins opposed in all of the V1–V1 pairs at 4.86 Å, none of the V1–V2 pairs at 5.20 Å, all at 5.68 Å and none of the V1–V1 pairs at 6.92 Å", "energy_meV_per_magnetic_atom": 0.3}]}, "ground_state": {"method": "r²SCAN+U", "program": "dft", "energy_above_hull_meV_per_atom": 0}, "notes_on_the_results": {"notes": ["By their coarse meshes of k-points, the list's energies can be several meV off.", "The lowest orders that were compared lie within 1 meV per magnetic atom of each other, so in this method the crystal would order only below about 10 K, if at all, unless other pairs of spins couple more strongly.", "The magnetic order is undecided, since the lowest states are too close to rank with confidence. One of them has opposed spins and no net moment, and the values are for another.", "No state is clearly lower than this one, of those found from 13 collinear starts. The list's distances and energies, per V, are from rougher runs with fewer k-points, on the structure relaxed from parallel spins. With the full k-points, and relaxed only where that promised a gain, the best other state lies 0.4 meV per V lower. That is so slight that parallel spins are shown by convention. The gap depends on the order: in r²SCAN+U and on the same k-points, another state, with opposed spins and no net moment, has a gap that is 0.11 eV wider. In the rougher runs, an opposed order at +0.8 meV per V has a gap in r²SCAN+U that is 0.17 eV wider than parallel spins'. The list leaves out further states, from +0.2 up.", "The electrons with a U may settle in several states, and this is the lowest that a search found in this cell."]}}